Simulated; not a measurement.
{"formula": "K3ScSi2O7", "space_group": "P6_3/mmc", "property": "electronic permittivity and Born charges", "method": {"name": "HSE06 perturbation theory, with the ions held, on the structure from r²SCAN", "program": "dft", "known_error": "In our tests of HSE06 on 19 crystals without moments, the electronic permittivity was typically 2% from the measured one, and at worst 35% too low."}, "notes": ["The indices and the reflectance, at normal incidence, hold well below the gap and above the vibrations, and the polarisability is by Clausius and Mossotti's relation. A single permittivity is a mean over directions, and the single index and the reflectance follow from the mean electronic permittivity. The principal indices are listed lowest first, and the birefringence is their spread.", "Tensors have x along a and y in the plane of a and b, and a Born tensor is that of the atom at its site's listed position, with a row for each direction of the field. An element's sites are numbered in the structure's order.", "The structure's stability wasn't tested in HSE06.", "The remaining notes are on the crystal's structure and ground state.", "The gap in r²SCAN is typically 20 to 30% too narrow, by our tests."], "values": {"electronic_permittivity": 2.66, "refractive_index": 1.63, "principal_refractive_indices": [1.618, 1.635, 1.635], "birefringence": 0.017, "reflectance_below_the_gap": 0.057, "electronic_polarisability_Å3_per_formula_unit": 15.9, "electronic_permittivity_tensor": [[2.67, 0, 0], [0, 2.67, 0], [0, 0, 2.62]], "born_charges_e": [{"site": "K1", "mean": 1.18, "tensor": [[1.03, 0, 0], [0, 1.03, 0], [0, 0, 1.49]]}, {"site": "K2", "mean": 1.14, "tensor": [[1.25, 0, 0], [0, 1.25, 0], [0, 0, 0.92]]}, {"site": "Sc", "mean": 3.93, "tensor": [[4.11, 0, 0], [0, 4.11, 0], [0, 0, 3.56]]}, {"site": "Si", "mean": 3.33, "tensor": [[3.22, 0, 0], [0, 3.22, 0], [0, 0, 3.56]]}, {"site": "O1", "mean": -2.05, "tensor": [[-1.2, 0, 0], [0, -1.2, 0], [0, 0, -3.76]]}, {"site": "O2", "mean": -2.0, "tensor": [[-1.46, 0, 0], [0, -2.84, -0.67], [0, -0.6, -1.71]]}]}, "structure": {"cell": {"a": 5.617, "c": 13.713}, "sites": [["K", "2b", 0, 0, 0.25], ["K", "4f", "1/3", "2/3", 0.5914], ["Sc", "2a", 0, 0, 0], ["Si", "4f", "1/3", "2/3", 0.1292], ["O", "2c", "1/3", "2/3", 0.25], ["O", "12k", 0.175, 0.35, 0.0922]], "relaxed_in": "r²SCAN", "starting_structure": "a measured one from the Crystallography Open Database"}, "ground_state": {"method": "r²SCAN", "program": "dft", "energy_above_hull_meV_per_atom": 0, "magnetic_order": "none"}, "run_times": {"this_property": ["HSE06 single point (26 atoms, 18 k-points): 17 s on 16 vCPUs (AMD EPYC).", "HSE06 DFPT permittivity and Born charges with their ground state (26 atoms, 18 k-points, further k-points of its own for the field's response): 43 s on 32 vCPUs (AMD EPYC).", "Together these used 27 vCPU-minutes."]}}